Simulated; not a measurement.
{"formula": "EuGaGe", "space_group": "P6_3/mmc", "property": "orbital make-up of the electronic states", "method": {"name": "r²SCAN, with Löwdin's projections of the states", "program": "our DFT code", "known_error": "In our tests on 61 crystals, our DFT code and VASP agreed within 0.05 eV on a centre and 1 point on a share nine times in ten, but another choice of orbitals often changes a share by 10 to 60% of itself, and typically moves a centre by 0.1 eV, or by 0.3 for an early metal's d and 0.7 for a metal's p."}, "notes": ["Our DFT code projects the states on free atoms' orbitals, made orthogonal by Löwdin's method, and our own script averages over energy, so counts and shares are approximate.", "A shell's centre is the mean energy of the middle 80% of its filled states, over all its element's atoms, and its marks are the means around their 10% and 90% points. Its count includes its share of the bonds, so a formally empty shell has one too.", "Energies are from the Fermi level, and states are counted down to −12 eV, or −17 for Eu 5d, Ga 4s, Ga 4p, Ge 4s and Ge 4p. A shell may have gaps between its marks, so its centre is a mean and needn't be a level. Weight in a distant band can pull a mark far out, and the centre too.", "Densities of states are of both spins, and are converged to about 5%, except beside narrow peaks and in dips. Those at the Fermi level are averaged over about 0.1 eV, so beside a steep edge they take in its tail.", "The rest of the states lies in shells that aren't named, such as most elements' outer s, or in no orbital, as between the atoms. Most metals' empty p shells aren't projected on, so their neighbours' counts and shares take in part of that weight.", "The d shell of Eu is wide enough to take in part of the neighbours' states, so its weight in the filled states and at the Fermi level can be too high.", "These states are calculated without spin–orbit coupling, which would split Eu 4f.", "The remaining notes are on the crystal's structure and ground state.", "r²SCAN puts Eu's filled 4f levels too high, which narrows the gap of a compound of divalent Eu or closes it, and its volume can be 5% too small.", "r²SCAN can choose the wrong magnetic order in a metal."], "caution": "The crystal's structure or ground state is in some doubt; see the notes after the results.", "structure": {"cell": {"a": 4.211, "c": 18.086}, "sites": [["Eu", "2a", 0, 0, 0], ["Eu", "2b", 0, 0, 0.25], ["Ga", "4f", "1/3", "2/3", 0.1451], ["Ge", "4f", "1/3", "2/3", 0.611]], "relaxed_in": "r²SCAN", "starting_structure": "a measured one from the Crystallography Open Database"}, "values": {"filled_shells": {"Eu 5d": {"electrons_per_atom": 1.7, "centre_eV": -3.04, "lower_mark_eV": -9.0, "upper_mark_eV": -0.4}, "Eu 4f": {"electrons_per_atom": 6.8, "centre_eV": -0.41, "lower_mark_eV": -0.6, "upper_mark_eV": -0.3}, "Ga 4s": {"electrons_per_atom": 1.0, "centre_eV": -7.01, "lower_mark_eV": -10.3, "upper_mark_eV": -3.5}, "Ga 4p": {"electrons_per_atom": 2.0, "centre_eV": -3.36, "lower_mark_eV": -9.1, "upper_mark_eV": -1.0}, "Ge 4s": {"electrons_per_atom": 1.2, "centre_eV": -8.97, "lower_mark_eV": -10.6, "upper_mark_eV": -4.6}, "Ge 4p": {"electrons_per_atom": 2.8, "centre_eV": -2.98, "lower_mark_eV": -6.6, "upper_mark_eV": -1.3}}, "states_at_the_fermi_level_per_eV_per_atom": 0.53, "mean_states_per_eV_per_atom_in_ranges_from_the_fermi_level": {"−1.5 to 0 eV": 1.78, "−0.3 to 0 eV": 1.48, "0 to 0.3 eV": 0.38, "0 to 1.5 eV": 0.37}, "shares_at_the_fermi_level_percent": {"Eu 4f": 39, "Eu 5d": 33, "Ga 4p": 14, "Ge 4p": 9, "Ga 4s": 2, "Ge 4s": 1, "the rest": 2}, "states_at_the_fermi_level_per_eV_per_atom_of_its_element": {"Eu 5d": 0.53, "Eu 4f": 0.62, "Ga 4s": 0.027, "Ga 4p": 0.22, "Ge 4s": 0.01, "Ge 4p": 0.15}}, "ground_state": {"method": "r²SCAN", "program": "our DFT code", "energy_above_hull_meV_per_atom": 0, "magnetic_order": "antiferromagnetic"}, "notes_on_the_results": {"notes": ["Within 1.5 eV of the Fermi level the density of states, per eV and atom and averaged over about 0.1 eV, is highest (7.17) at −0.40 eV. It stays above half of that from −0.58 to −0.28 eV. Within 1.5 eV of the Fermi level it is lowest (0.24) at −0.90 eV.", "The remaining notes are on the crystal's structure and ground state.", "Learned potentials relaxed some other structures of this formula and put them higher, and DFT didn't calculate them, so one may still be lower."]}, "run_times": {"this_property": ["Our DFT code, r²SCAN single point with density of states (24 atoms, 135 k-points, 576-point k-mesh for the density of states, spin-polarised): 8.0 min on 16 vCPUs (AMD EPYC)."]}}